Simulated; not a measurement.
{"material": "amorphous Ge₅₅Zr₂₈Si₁₇ oxide", "family": "optical oxide films and glasses", "design": {"base": "Ge", "second": "Si", "second_percent": 17, "third": "Zr", "third_percent": 28, "fourth": null, "fourth_percent": 0}, "nominal_atomic_percent": {"Ge": 18.33, "O": 66.67, "Si": 5.67, "Zr": 9.33}, "method": "One cell of this glass, which learned potentials quenched from the melt and DFT then relaxed. One cell's values scatter about the glass's. Springs kept the hot anions from pairing. So fast a quench leaves more disorder than a real glass has, and the composition may really crystallise or unmix. VASP then calculated the cells in r²SCAN+rVV10 at one k-point, without spin. A cell counts as relaxed if no force is over 0.15 eV/Å. A learned potential proposes how the ions follow a strain or a field, and directions in which it slides are pinned. That can leave one cell's modulus a fifth too high. The moduli are Voigt's averages, an upper bound. Neighbours are counted within 1.32 times the cation's usual distance to its three nearest anions, and their means are over the cations. The mean bond length averages each kind of bond's median. The formation energy is from the elements' crystals and molecules, whose runs had their own cutoff and k-meshes, with no correction. The electrons' responses are plain r²SCAN's. The spectrum is of independent electrons on a finer mesh, with the empty bands raised by HSE06's shift. Tauc's line is fitted where α is 30,000 to 200,000 per cm, and no gap is given where it ends well below the cells' lowest transitions. The index is at 633 nm, from ε∞ in a finite field, with that spectrum's dispersion.", "check_against_measurements": {"summary": "Against measurements on dense films and bulk glasses of oxides and oxynitrides, this method's mean error, and its root-mean-square error in a change, were: density 1% low and 5% (45 cases); Young's modulus 18% low and 21% (29 cases); index 1% high and 3% (34 cases); dielectric constant κ 3% low and 37% (76 cases); Tauc gap 13% low and 23% (31 cases, and 1 with no value). Over amorphous materials of all sorts, they were 1% high and 2% for 50 bond lengths, and 1% high and 13% for 53 coordination numbers. No formation energy or thermal conductivity was compared.", "properties": {"density": {"bar": "met", "least_change_taken_as_resolved": "12%"}, "Young's modulus": {"bar": "missed, with an error in a change of 21% (23% among films), against a bar of 11% and 64% for predicting no change", "least_change_taken_as_resolved": "26%"}, "refractive index": {"bar": "missed, with an error in a change of 4.1% among films, against a bar of 3.5% and 19% for predicting no change", "least_change_taken_as_resolved": "7%"}, "dielectric constant κ": {"bar": "missed, with an error in a change of 37% (45% among films), against a bar of 15% and 90% for predicting no change", "least_change_taken_as_resolved": "57%"}, "Tauc gap": {"bar": "missed, with an error in a change of 23%, against a bar of 9% and 39% for predicting no change", "least_change_taken_as_resolved": "26%"}, "mean bond length": {"bar": "missed, with an error in a change of 2.7% among films, against a bar of 2% and 22% for predicting no change", "least_change_taken_as_resolved": "4%"}, "mean coordination number": {"bar": "missed, with an error in a change of 13% (15% among films), against a bar of 10% and 69% for predicting no change", "least_change_taken_as_resolved": "17%"}}}, "atoms_in_the_cell": {"Ge": 18, "O": 66, "Si": 6, "Zr": 9}, "density_g_per_cm3": 3.926, "youngs_modulus_gpa": 72.636, "mean_coordination": 4.515, "mean_bond_length_angstrom": 1.86, "formation_energy_ev_per_atom": -2.456, "static_dielectric_constant": 7.75, "refractive_index": 1.756, "tauc_gap_ev": 5.309, "bulk_modulus_gpa": 50.224, "shear_modulus_gpa": 28.848, "electronic_dielectric_constant": 3.014, "hse06_gap_between_levels_at_gamma_ev": 5.207, "failures": [], "structure_from_the_learned_potential": {"cubic_cell_side_angstrom": 11.26, "positions_angstrom": {"Ge": [[3.757, 4.764, 9.285], [10.415, 2.459, 10.1], [0.663, 9.632, 3.098], [7.515, 8.926, 2.572], [6.193, 8.694, 11.2], [0.155, 2.511, 2.525], [6.814, 6.173, 9.954], [6.293, 5.975, 6.886], [7.398, 5.972, 2.151], [5.802, 3.294, 2.216], [10.473, 8.976, 5.752], [5.994, 0.087, 9.548], [5.99, 10.986, 4.157], [7.764, 1.687, 0.158], [3.232, 5.671, 6.344], [1.828, 9.898, 7.158], [10.632, 5.439, 1.912], [2.867, 8.467, 4.712]], "O": [[8.902, 2.905, 10.899], [7.667, 5.767, 5.849], [6.895, 7.363, 3.091], [1.268, 8.209, 3.949], [10.036, 1.972, 8.473], [10.906, 9.592, 1.682], [4.838, 4.067, 0.973], [7.261, 0.888, 4.209], [6.794, 4.556, 2.952], [4.635, 0.555, 8.574], [6.593, 1.602, 10.124], [4.34, 0.013, 3.714], [8.679, 9.776, 3.45], [4.417, 3.2, 9.072], [6.906, 2.083, 1.623], [3.116, 7.364, 6.052], [8.575, 6.354, 10.218], [1.393, 1.651, 1.639], [9.73, 8.781, 10.004], [1.577, 3.378, 3.261], [11.012, 10.221, 4.536], [2.676, 9.456, 8.613], [3.678, 0.644, 1.239], [6.486, 7.919, 9.691], [10.351, 1.388, 3.26], [6.113, 10.032, 2.592], [8.625, 7.676, 7.831], [1.802, 7.531, 10.191], [10.453, 3.703, 1.72], [0.406, 8.874, 7.032], [0.794, 10.132, 10.322], [6.95, 5.303, 8.406], [2.949, 5.608, 2.444], [7.733, 8.722, 0.828], [6.533, 6.006, 0.569], [4.595, 2.729, 3.314], [2.086, 1.294, 4.839], [6.193, 9.995, 5.551], [0.582, 2.644, 6.557], [8.537, 0.134, 0.302], [9.11, 6.181, 2.208], [2.059, 10.529, 2.558], [2.806, 9.903, 5.713], [2.718, 5.029, 10.711], [9.015, 9.9, 6.136], [10.162, 7.308, 5.395], [2.521, 1.5, 9.781], [5.938, 7.656, 6.978], [4.822, 8.023, 0.868], [9.489, 1.57, 5.989], [5.615, 10.337, 10.971], [3.903, 8.527, 3.354], [2.947, 9.767, 0.01], [3.063, 2.109, 7.174], [2.318, 4.972, 5.059], [10.624, 6.476, 8.669], [11.047, 1.021, 10.94], [2.635, 5.338, 8.015], [0.035, 6.151, 0.495], [9.845, 4.126, 6.85], [4.86, 5.051, 6.444], [0.209, 3.83, 10.018], [0.409, 5.668, 3.297], [4.933, 5.866, 9.981], [1.23, 0.261, 7.223], [7.044, 10.451, 8.522]], "Si": [[9.384, 7.407, 9.276], [10.272, 2.57, 6.976], [1.751, 1.557, 6.379], [3.636, 1.824, 8.652], [2.043, 9.087, 10.074], [1.875, 4.985, 3.497]], "Zr": [[4.149, 5.862, 0.824], [7.216, 9.189, 7.045], [1.944, 0.462, 0.059], [4.035, 9.914, 1.868], [3.048, 1.497, 3.104], [10.145, 10.279, 11.237], [0.791, 5.738, 10.028], [9.421, 6.017, 6.698], [9.166, 0.319, 4.506]]}}, "structure_relaxed_by_dft": {"cubic_cell_side_angstrom": 11.235, "positions_angstrom": {"Ge": [[3.751, 4.741, 9.272], [10.389, 2.452, 10.087], [0.665, 9.622, 3.09], [7.511, 8.91, 2.574], [6.203, 8.674, 11.172], [0.142, 2.51, 2.51], [6.807, 6.142, 9.932], [6.278, 5.945, 6.86], [7.378, 5.962, 2.162], [5.781, 3.285, 2.226], [10.452, 8.96, 5.746], [5.976, 0.098, 9.537], [5.969, 10.977, 4.155], [7.741, 1.69, 0.167], [3.212, 5.657, 6.337], [1.836, 9.879, 7.143], [10.607, 5.44, 1.887], [2.872, 8.453, 4.693]], "O": [[8.875, 2.915, 10.875], [7.64, 5.755, 5.799], [6.872, 7.356, 3.104], [1.267, 8.187, 3.937], [10.004, 1.942, 8.467], [10.882, 9.571, 1.675], [4.823, 4.053, 0.974], [7.239, 0.907, 4.224], [6.775, 4.548, 2.97], [4.612, 0.536, 8.556], [6.562, 1.62, 10.11], [4.316, 0.012, 3.711], [8.684, 9.751, 3.451], [4.423, 3.184, 9.045], [6.899, 2.076, 1.643], [3.097, 7.351, 6.045], [8.569, 6.32, 10.198], [1.381, 1.644, 1.63], [9.702, 8.758, 9.963], [1.569, 3.378, 3.24], [11.002, 10.213, 4.539], [2.694, 9.435, 8.592], [3.672, 0.656, 1.231], [6.494, 7.899, 9.659], [10.309, 1.374, 3.221], [6.116, 10.029, 2.583], [8.594, 7.641, 7.805], [1.828, 7.503, 10.168], [10.415, 3.702, 1.699], [0.412, 8.854, 7.026], [0.793, 10.102, 10.291], [6.959, 5.281, 8.374], [2.955, 5.612, 2.455], [7.744, 8.697, 0.83], [6.52, 5.989, 0.575], [4.571, 2.726, 3.325], [2.022, 1.288, 4.821], [6.176, 9.964, 5.536], [0.595, 2.671, 6.595], [8.497, 0.127, 0.296], [9.091, 6.196, 2.204], [2.061, 10.517, 2.55], [2.821, 9.891, 5.7], [2.715, 5.003, 10.7], [8.989, 9.876, 6.138], [10.137, 7.295, 5.365], [2.497, 1.519, 9.741], [5.91, 7.628, 6.963], [4.827, 8.01, 0.862], [9.504, 1.564, 5.972], [5.61, 10.321, 10.962], [3.909, 8.497, 3.331], [2.947, 9.748, 0.012], [3.076, 2.099, 7.131], [2.3, 4.949, 5.054], [10.61, 6.462, 8.634], [11.015, 1.009, 10.926], [2.612, 5.323, 8.011], [0.041, 6.158, 0.473], [9.796, 4.107, 6.856], [4.835, 5.017, 6.452], [0.22, 3.812, 9.992], [0.401, 5.664, 3.282], [4.929, 5.853, 9.95], [1.224, 0.265, 7.217], [7.039, 10.435, 8.52]], "Si": [[9.365, 7.377, 9.249], [10.254, 2.563, 6.983], [1.739, 1.562, 6.368], [3.628, 1.817, 8.62], [2.054, 9.063, 10.049], [1.867, 4.982, 3.489]], "Zr": [[4.146, 5.862, 0.826], [7.189, 9.165, 7.04], [1.938, 0.468, 0.05], [4.042, 9.901, 1.853], [3.023, 1.496, 3.103], [10.116, 10.248, 11.205], [0.805, 5.718, 9.981], [9.388, 5.998, 6.667], [9.142, 0.328, 4.498]]}}, "run_times": ["melt and quench on the learned potential PET-MAD-S 1.6 (with VASP's single points, to correct its pressure), 6 runs (99 to 102 atoms): 6,003 to 13,571 s each on 4 vCPUs (AMD EPYC).", "r²SCAN+rVV10 relaxation in VASP, 6 runs (99 to 102 atoms): 756 to 1,842 s each on 16 vCPUs (AMD EPYC, Intel Xeon).", "r²SCAN response to a field in VASP, 4 runs (99 to 102 atoms): 1,855 to 2,905 s each on 16 vCPUs (AMD EPYC, Intel Xeon).", "r²SCAN+rVV10 force constants in VASP, 4 runs (99 to 102 atoms): 1,032 to 1,454 s each on 16 vCPUs (AMD EPYC).", "r²SCAN+rVV10 elastic constants in VASP, 6 runs (99 to 102 atoms): 1,416 to 2,978 s each on 16 vCPUs (AMD EPYC, Intel Xeon).", "HSE06 levels in VASP, 4 runs (99 to 102 atoms): 261 to 354 s each on 16 vCPUs (AMD EPYC, Intel Xeon).", "r²SCAN optical spectrum in VASP, 4 runs (99 to 102 atoms): 711 to 1,590 s each on 16 vCPUs (AMD EPYC, Intel Xeon).", "r²SCAN response to a field in VASP (again, by damped steps, as the Born charges had missed their sum rule), 3 runs (99 to 102 atoms): 1,853 to 3,643 s each on 16 vCPUs (AMD EPYC, Intel Xeon)."]}